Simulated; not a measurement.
{"formula": "ZnSb2O4", "space_group": "P4_2/mbc", "property": "point defect", "of": {"defect": "Al on Zn's site"}, "method": {"name": "HSE06 supercell at one k-point, with the atoms held where r²SCAN left them after a search in PBEsol, and corrected for its size", "program": "VASP 6.6.1, with our DFT code for the band gap and the permittivities, and pydefect 0.10.1 for the correction"}, "notes": ["Charges from +1 to −1 were calculated, in a supercell of 56 atoms whose images lie 10.4 Å apart. There, at one mean-value k-point, away from Γ, VASP relaxed eleven defect structures with PBEsol, and then, with r²SCAN, the best at each charge that the defect held. A relaxation stops, often at its first step in the second functional, once it is predicted to gain under 4 meV more in the first or 8 meV in the second, and that gain is counted. One that runs out of steps may have up to 50 meV left. The size correction (after Kumagai and Oba) uses a static permittivity of 10.3 to 11.8 by axis.", "Only the nearest neighbours are listed, so longer bonds may be left out.", "The remaining notes are on the crystal's structure and ground state.", "The gap in r²SCAN is typically 20 to 30% too narrow, by our tests."], "caution": "Some of these results are doubtful; see the notes after them.", "values": {"host_band_gap_eV": 3.63, "stable_charges": [1, 0], "transition_levels": [{"charges": "+1/0", "above_valence_band_eV": 3.49, "below_conduction_band_eV": 0.14, "kind": "shallow donor"}]}, "structure": {"cell": {"a": 8.559, "c": 5.949}, "sites": [["Zn", "4d", 0, 0.5, 0.25], ["Sb", "8h", 0.1633, 0.1782, 0], ["O", "8g", 0.1806, 0.6806, 0.25], ["O", "8h", 0.138, 0.4043, 0]], "relaxed_in": "r²SCAN", "starting_structure": "a measured one from the Crystallography Open Database"}, "ground_state": {"method": "r²SCAN", "program": "our DFT code", "energy_above_hull_meV_per_atom": 0, "magnetic_order": "none"}, "notes_on_the_results": {"notes": ["VASP then ran HSE06 on two of the defect's structures and on the perfect cell, with the atoms held. Those are the states that were stable in r²SCAN or might become so, and the hybrid hasn't tested any other charge. The valence-band top is the perfect cell's highest level, moved by r²SCAN's step from its k-point to the true top, and the gap of 3.6 eV is HSE06's by our DFT code. These values leave out spin–orbit coupling, which hardly changes the ground state's gap.", "As the Fermi level rises through the gap, the defect's charge goes from +1 to 0. (+1/0) is shallow: no deeper state of its electron was found, and a hydrogen-like model with a calculated band mass of 1.2 free-electron masses binds it by roughly 0.14 eV. No negative state was found to be stable in the gap.", "Counting from the valence-band top, the study from r²SCAN's energies, in the same gap, has (+1/0) shallow, about 0.14 eV from the conduction-band bottom by a hydrogen-like model.", "At a charge of +1, it has 6 O at 1.89 to 2.07 Å, where Zn had 6 O at 2.07 to 2.19 Å.", "At a charge of −1 the extra electrons spread widely from each of the search's usual starting structures that settled in PBEsol, whose conduction band lies too low. So four distorted starting structures were relaxed again at a k-point where that band lies 0.14 eV higher. None gave a settled structure with those electrons localised in the gap. A DX centre isn't ruled out.", "A shallow level's depth isn't the hybrid's own, since the model takes its mass and permittivity from the study in r²SCAN. HSE06 often makes so wide a gap too narrow, by a few tenths of an eV or, in the widest, by over 2 eV, so levels may lie further from one edge or both than is given, and one just inside the true gap may be missed.", "The remaining notes are on the crystal's structure and ground state.", "Learned potentials relaxed some other structures of this formula and put them higher, and DFT didn't calculate them, so one may still be lower."], "on_the_method": {"known_error": "Twenty donors' levels were 0.13 eV from measured ones on average, but the eight deeper than 0.1 eV were 0.3 off and the worst 1.2."}}, "run_times": {"this_property": ["Our DFT code, r²SCAN single point (28 atoms, 24 k-points): 15 s on 4 vCPUs (AMD EPYC).", "Our DFT code, HSE06 single point with band energies (28 atoms, 16 k-points, bands at 2 k-points): 1.8 min on 16 vCPUs (AMD EPYC).", "Our DFT code, r²SCAN single point with band energies (28 atoms, 54 k-points, bands at 4 k-points): 21 s on 4 vCPUs (AMD EPYC).", "Our DFT code, r²SCAN DFPT Γ-point phonons, permittivity and Born charges with their ground state (28 atoms, 24 k-points, further k-points of its own for the field's response): 74 s on 16 vCPUs (AMD EPYC).", "pydefect, finite-size charge corrections, 11 runs: 2 s each on 4 vCPUs (AMD EPYC), summing to 22 s.", "Its runs, timed or not, include those on the perfect crystal, and the semilocal search for the defect's structures."]}}